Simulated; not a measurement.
{"formula": "C9H6Cu3O9", "space_group": "P2_1/m", "property": "band gap and magnetic moments under pressure", "method": {"name": "r²SCAN+rVV10, from cells of slightly less and more volume with the shape and atoms relaxed, at 0 K", "program": "dft", "known_error": "In our tests of r²SCAN on nine mostly stiff crystals without moments, the gap's dE/d ln V was on average 1.0 eV from the measured one and its dE/dP 7 meV per GPa, though a soft crystal's error per GPa can be many times that, and those tests say nothing of a magnet's slopes."}, "notes": ["The remaining notes are on the crystal's structure and ground state.", "r²SCAN binds monovalent Cu in oxides too weakly against divalent Cu and the metal, by about 0.1 eV for each Cu atom in our test against measurement. So it makes Cu₂O unstable against CuO and Cu, though the real one is stable.", "Without a U, the gap in r²SCAN+rVV10 of a compound with moments on an open d shell can be several times too narrow.", "r²SCAN+rVV10 can choose the wrong magnetic order, or give one to a crystal that really has none."], "caution": "Some of these results are doubtful; see the notes after them.", "structure": {"cell": {"a": 3.539, "b": 14.009, "c": 10.792, "beta": 96.25}, "sites": [["Cu", "2a", 0, 0, 0], ["Cu", "4f", 0.4307, 0.1304, 0.2255], ["H", "2e", 0.3064, 0.25, 0.0618], ["H", "2e", 0.6587, 0.25, 0.8643], ["H", "4f", 0.1309, 0.6536, 0.9242], ["H", "4f", 0.1501, 0.0968, 0.5452], ["C", "2e", 0.118, 0.25, 0.5342], ["C", "2e", 0.5068, 0.25, 0.7717], ["C", "2e", 0.882, 0.25, 0.4107], ["C", "4f", 0.223, 0.1637, 0.5922], ["C", "4f", 0.4183, 0.1637, 0.7115], ["C", "4f", 0.4599, 0.572, 0.226], ["O", "2e", 0.4833, 0.25, 0.1365], ["O", "4f", -0.0161, 0.0981, 0.118], ["O", "4f", 0.2087, 0.6692, 0.6354], ["O", "4f", 0.3648, 0.5764, 0.1086], ["O", "4f", 0.4622, 0.0012, 0.293]], "relaxed_in": "r²SCAN+rVV10", "starting_structure": "a measured one from the Crystallography Open Database"}, "values": {"gap_slope_with_pressure_meV_per_GPa": -6.7, "gap_slope_with_log_volume_eV": 0.18, "least_direct_gap_slope_with_log_volume_eV": 2.06, "log_moment_slope_with_log_volume": 0.09, "hydrostatic_bulk_modulus_GPa": 27.2}, "ground_state": {"method": "r²SCAN+rVV10", "program": "dft", "energy_above_hull_meV_per_atom": 160, "band_gap_eV": 1.6, "magnetic_order": "ferromagnetic", "kind_of_order_is_decided_in_this_method": false}, "notes_on_the_results": {"notes": ["With 2% less and more volume (steps of 0.02 in ln V), and the shape and atoms relaxed, in the same magnetic order, the pressure changes by +0.59 and −0.50 GPa, which is a bulk modulus of 27.2 GPa. Each 1% of volume changes a by 0.55%, b by 0.10% and c by 0.44%, and the angles too.", "The r²SCAN+rVV10 gap changes by −7 meV when squeezed and by +1 meV when stretched, so dE/d ln V is 0.18 eV and dE/dP is −6.7 meV per GPa. The two sides differ, so that slope is rough.", "The least direct gap changes by −43 meV when squeezed and by +40 meV when stretched, so its dE/d ln V is 2.06 eV and its dE/dP is −75.5 meV per GPa.", "The integral of the spin density's size, which is 0.12 μB per atom, changes by −0.19% when squeezed and by +0.19% when stretched, so d ln m/d ln V is 0.09. The net moment doesn't change.", "A slope of under 1 eV in the volume is within the method's error, so even its sign is unsure.", "The remaining notes are on the crystal's structure and ground state.", "The magnetic order is undecided, since the lowest states are too close to rank with confidence."]}, "run_times": {"this_property": ["r²SCAN+rVV10 relaxation in a fixed cell, 9 runs (54 atoms, 84 k-points, spin-polarised): from 1.8 min (1 step) to 5.8 min (7 steps) on 16 vCPUs, summing to 29 min.", "r²SCAN+rVV10 single point with band energies, 3 runs (54 atoms, 84 k-points, bands at 35 k-points, spin-polarised): 46 s to 1.7 min each on 16 vCPUs, summing to 4.0 min.", "Together these used 8.9 vCPU-hours."]}}